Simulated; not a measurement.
{"formula": "Co2Ni3Pt3", "space_group": "Immm", "property": "relaxed structure and formation energy", "method": {"name": "r²SCAN", "program": "dft", "known_error": "On magnetic metals in our tests, it missed measured formation enthalpies by 0.08 eV per atom and volumes by 2% on average. Its competing phases and elements may have used any of our builds. Put on one zero, their energies agreed within 0.13 meV per atom in nine of ten, but about one magnetic run in fifty ended in another state."}, "notes": ["A learned potential took the relaxation's first steps, and DFT finished it. No distortion of lower symmetry was looked for, except any that an order of spins or orbitals brings, so the crystal may be unstable against one.", "The values with spin–orbit coupling rest on a further run, with no atom moved and the spins started along c. All the others leave it out.", "The hull is built from a list of measured and predicted phases of these elements, in the same method. Most of those were relaxed by a learned potential and then loosely by DFT, which in a few left the potential's cell as it was.", "In our tests the cohesive energies of 22 transition metals missed by 0.4 eV per atom on average, and a compound carries its elements' errors in proportion.", "The states at the Fermi level are averaged over about 0.1 eV.", "A label such as Ni1 counts that element's sites, in the structure's order.", "The formation energy is relative to ferromagnetic fcc Co (lower in r²SCAN than its usual form), ferromagnetic fcc Ni and fcc Pt.", "Our list of phases has no other structure of this formula, so none was compared.", "r²SCAN puts the magnetic metals Cr, Fe and Co too low in energy beside many of their compounds, so one that has been made can seem unstable, most of all where that element is among its competing phases. In our tests, the formation energies of CoSb, Co₂P, Zr₂Co, HfCo₂, FeGe, FeSi and Cr₃Si lay about 0.1 to 0.2 eV per atom above measured ones, but those of Pt's alloys with Cr or Fe (CrPt₃, FePt, FePt₃ and Fe₃Pt) lay about as far below.", "r²SCAN can give a metal moments that are too large, or that the real one lacks, and can choose the wrong order."], "values": {"formation_energy_eV_per_atom": -0.113, "energy_above_hull_meV_per_atom": 11, "cohesive_energy_eV_per_atom": 5.17, "band_gap_eV": 0.0, "states_at_fermi_level_per_eV_per_atom": 0.86, "unenhanced_sommerfeld_coefficient_mJ_per_K2_per_mol_of_atoms": 2.02, "density_g_per_cm3": 14.54, "volume_Å3_per_atom": 12.55, "magnetic_order": "ferromagnetic", "kind_of_order_is_decided_in_this_method": true, "net_moment_μB_per_formula_unit": 7.42, "formation_energy_with_spin_orbit_eV_per_atom": -0.108, "band_gap_with_spin_orbit_eV": 0.0, "states_at_fermi_level_with_spin_orbit_per_eV_per_atom": 0.9, "dimensions_of_bonding": 3, "is_polar": false, "nearest_neighbours_Å": {"Co–Ni": 2.53, "Co–Pt": 2.54, "Ni–Pt": 2.59}, "neighbours": {"Co": "4 Ni (2 at 2.53 and 2 at 2.59 Å), 4 Pt (2 at 2.54 and 2 at 2.59 Å) and 4 Co at 2.59 Å [cuboctahedron]", "Ni1": "8 Pt (4 at 2.59 and 4 at 2.65 Å) and 4 Ni at 2.71 Å [cuboctahedron]", "Ni2": "4 Co (2 at 2.53 and 2 at 2.59 Å), 6 Pt (4 at 2.59 and 2 at 2.66 Å) and 2 Ni at 2.71 Å [cuboctahedron]", "Pt1": "8 Ni (4 at 2.59 and 4 at 2.66 Å) and 4 Pt at 2.70 Å [cuboctahedron]", "Pt2": "4 Co (2 at 2.54 and 2 at 2.59 Å), 6 Ni (4 at 2.59 and 2 at 2.65 Å) and 2 Pt at 2.70 Å [cuboctahedron]"}, "lowest_mixture_of_other_formulas": [{"formula": "NiPt", "space_group": "P4/mmm", "share_of_atoms": 0.5, "formation_energy_eV_per_atom": -0.132, "structure_is_from": "the Materials Project"}, {"formula": "Co2NiPt", "space_group": "Cmcm", "share_of_atoms": 0.5, "formation_energy_eV_per_atom": -0.117, "structure_is_from": "our own calculations"}], "energy_above_that_mixture_meV_per_atom": 11}, "structure": {"cell": {"a": 3.585, "b": 3.735, "c": 14.999}, "sites": [["Co", "4i", 0, 0, 0.2503], ["Ni", "2a", 0, 0, 0], ["Ni", "4j", 0.5, 0, 0.3694], ["Pt", "2c", 0.5, 0.5, 0], ["Pt", "4j", 0.5, 0, 0.1299]], "relaxed_in": "r²SCAN", "before_relaxation": {"source": "a calculated one from the Alexandria database", "space_group": "Immm", "cell": {"a": 3.641, "b": 3.748, "c": 15.091}, "sites": [["Co", "4i", 0, 0, 0.2503], ["Ni", "2a", 0, 0, 0], ["Ni", "4j", 0.5, 0, 0.369], ["Pt", "2c", 0.5, 0.5, 0], ["Pt", "4j", 0.5, 0, 0.131]]}}, "notes_on_the_results": {"notes": ["The relaxed crystal is itself among the listed phases, one from Alexandria."]}, "run_times": {"relaxation_and_ground_state": ["The learned potential PET-OMat, first guess at the structure, which DFT may not use (8 atoms): 10 s on 4 vCPUs (AMD EPYC).", "r²SCAN single point, 11 runs (8 atoms): from 13 s (100 k-points, spin-polarised) to 47 s (512 k-points, spin-polarised, light settings) on 4 vCPUs (AMD EPYC), summing to 5.2 min.", "r²SCAN single point, 19 runs (spin-polarised): from 16 s (8 atoms, 1,125 k-points) to 60 s (16 atoms, 256 k-points, light settings) on 16 vCPUs (AMD EPYC), summing to 11 min.", "r²SCAN relaxation, 5 runs (spin-polarised): from 19 s (8 atoms, 384 k-points, 6 steps) to 1.7 min (16 atoms, 200 k-points, 12 steps) on 16 vCPUs (AMD EPYC), summing to 3.9 min.", "r²SCAN single point with band energies (8 atoms, 1,125 k-points, bands at 327 k-points, spin-polarised): 32 s on 16 vCPUs (AMD EPYC).", "r²SCAN single point with density of states (8 atoms, 243 k-points, 1,944-point k-mesh for the density of states, spin-polarised): 18 s on 16 vCPUs (AMD EPYC).", "r²SCAN+SOC single point with density of states (8 atoms, 243 k-points, 1,944-point k-mesh for the density of states): 32 s on 16 vCPUs (AMD EPYC).", "Together these used 4.8 vCPU-hours."]}}